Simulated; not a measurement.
{"formula": "BaLa2MnS5", "space_group": "I4/mcm", "property": "electric field gradients and quadrupole couplings", "method": {"name": "r²SCAN", "program": "dft", "known_error": "In our tests on 74 crystals, none a known magnet or with a U, 83 quadrupole couplings lay typically 10% from the measured ones, but small ones can be far off, and in four salts with nearly degenerate d orbitals Fe's Mössbauer splittings were mostly 1.6 to 3 times too large."}, "notes": ["The gradients are for atoms at rest. Vzz is the tensor's principal value of largest size. A coupling is the size of eQVzz/h, for the isotope's tabulated quadrupole moment Q (Stone, IAEA, INDC(NDS)-0833, 2021). A site's number counts its element's sites in the structure's order.", "The gradients are those of the magnetic state, whose order, uneven filling of the orbitals or slight distortion can give a site a gradient or an asymmetry that the structure's symmetry forbids. Where it makes a site's atoms differ, the largest is given. An NQR line leaves out the hyperfine field of that order, which would split it.", "The remaining notes are on the crystal's structure and ground state.", "r²SCAN can choose the wrong magnetic order, or give one to a crystal that really has none."], "caution": "The crystal's structure or ground state is in some doubt; see the notes after the results.", "values": {"sites": {"Ba": {"Vzz_1e21_V_per_m2": -3.18, "asymmetry": 0.0, "isotope": "137Ba", "quadrupole_coupling_size_MHz": 18.2, "highest_NQR_line_MHz": 9.08}, "La": {"Vzz_1e21_V_per_m2": -3.86, "asymmetry": 0.13, "isotope": "139La", "quadrupole_coupling_size_MHz": 19.3, "highest_NQR_line_MHz": 4.12}, "Mn": {"Vzz_1e21_V_per_m2": -3.51, "asymmetry": 0.0, "Vzz_axis": "along c", "isotope": "55Mn", "quadrupole_coupling_size_MHz": 28.0, "highest_NQR_line_MHz": 8.41}, "S1": {"Vzz_1e21_V_per_m2": -1.91, "asymmetry": 0.0, "isotope": "33S", "quadrupole_coupling_size_MHz": 3.21, "highest_NQR_line_MHz": 1.61}, "S2": {"Vzz_1e21_V_per_m2": 1.51, "asymmetry": 0.17, "isotope": "33S", "quadrupole_coupling_size_MHz": 2.54, "highest_NQR_line_MHz": 1.28}}}, "structure": {"cell": {"a": 8.023, "c": 13.817}, "sites": [["Ba", "4a", 0, 0, 0.25], ["La", "8h", 0.1627, 0.6627, 0], ["Mn", "4b", 0, 0.5, 0.25], ["S", "4c", 0, 0, 0], ["S", "16l", 0.1514, 0.6514, 0.3646]], "relaxed_in": "r²SCAN", "starting_structure": "a measured one from the Crystallography Open Database"}, "ground_state": {"method": "r²SCAN", "program": "dft", "energy_above_hull_meV_per_atom": 0, "magnetic_order": "antiferromagnetic"}, "notes_on_the_results": {"notes": ["By Löwdin's projections, Mn's d orbitals hold 5.42 electrons, and dxy + dx²−y² − (dxz + dyz)/2 − dz² is −0.05, with z along the axis of Vzz. These counts move charge from anions to cations, so they compare only between sites with like neighbours, and to about 0.03 electron. A positive imbalance makes Vzz more positive, but uneven p orbitals, which aren't counted, often outweigh it.", "The remaining notes are on the crystal's structure and ground state.", "Without a U, the gap in r²SCAN of a compound with moments on an open d shell can be several times too narrow."]}, "run_times": {"this_property": ["r²SCAN single point with electric field gradients (18 atoms, 5×5×5 k-mesh, spin-polarised): 17 s on 16 vCPUs (AMD EPYC).", "r²SCAN single point (18 atoms, 5×5×5 k-mesh, spin-polarised): 21 s on 16 vCPUs (AMD EPYC).", "Together these used 10 vCPU-minutes."]}}